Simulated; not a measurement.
{"title": "First ligand exchange, on amorphous Si₃N₄ with 4.3 NH₂ and 4.3 NH per nm²: Si₂Cl₆ binds at N–H and loses Cl as HCl", "sort": "first ligand exchange", "process": "Steps of this sort occur in a precursor's half-cycle of atomic layer deposition. These molecules and this surface are one of many combinations that were calculated for comparison, and need not be a working process.", "equation": "N–H* + Si₂Cl₆ → N–Si(SiCl₃)Cl₂* + HCl", "notation": "A star marks what is bound to the surface. SiCl₃ is trichlorosilyl.", "surface": "amorphous Si₃N₄ with 4.3 NH₂ and 4.3 NH per nm²", "molecules": ["Si₂Cl₆, hexachlorodisilane (HCDS)", "HCl, hydrogen chloride"], "series": [{"series": "on several surfaces: Si₂Cl₆ binds at X–H and loses Cl as HCl", "what_changes": "the surface", "here": "amorphous Si₃N₄ with 4.3 NH₂ and 4.3 NH per nm²"}], "method": {"slab": "The slab was cut from a glass that learned NEP potentials quenched from the melt, and that r²SCAN+rVV10 relaxed to zero stress. Its lower part is held, and the cut bonds there are capped with H. The learned PET-MAD-S 1.6 annealed both the glass and the slab's top, and r²SCAN+rVV10 then chose among several forms. This is one patch of 1.2 nm² of one glass, whose sites differ from each other and from other patches'. Its top has tetrahedra that share an edge, which may be unusually reactive. For this record DFT relaxed all but the 39 held atoms of the slab's 105 (Si₃₁N₄₆H₂₈), in a periodic cell of 10.73 by 10.87 Å at 87° (1.16 nm²) that is 27.5 Å high. Any DFT that went into making the slab beforehand, as for its lattice constants, was done in our DFT code, another plane-wave PAW code.", "dft": "Plane-wave PAW DFT in VASP 6.6.1, with a cutoff of 500 eV, the Γ point alone, Gaussian smearing of 0.01 eV and a dipole correction. Each gas is one molecule in a box, at the same cutoff. The PAW datasets are VASP's Cl_h, H_GW, N_GW_new and Si, whose projectors are applied in real space on slabs. Structures were converged on r²SCAN+rVV10's own forces, to 0.03 eV/Å unless a doubt says otherwise, by our optimiser, in which a learned potential only chooses the next point. Each energy is then a single point from a fresh start, with its total moment held at a whole number. Where a closed shell on a slab had orbitals that polarise easily, or a narrow gap, a start with opposed moments was tried too, and a triplet if that won, if the gap was narrow or, in r²SCAN+rVV10, if one atom had filled and empty levels close together. A molecule with a small gap was tried at other total moments. Other methods began from r²SCAN+rVV10's moments, and on a slab kept an open shell's total. The lowest state is given, and that search can miss a lower one. The values in HSE06-D3(BJ), rev-vdW-DF2 and RPBE are such single points on r²SCAN+rVV10's structures, and not those methods' own minima or saddles. RPBE has no dispersion term, so can put a state that dispersion binds, as it does a large adsorbed molecule, far too high. Short launches in RPBE start each run, seed its spins, and print the charges of r²SCAN+rVV10's orbitals, which they then hold still. Their energies and forces, of which VASP can warn, aren't used.", "search": "Paths were searched with the potential PET-MAD (PET-MAD-S 1.6, learned from r²SCAN without spin), with D3(BJ) added. From 30 choices of reacting atoms it relaxed 224 poses with the bonds half made, tried to climb from 33 of them to saddles, and drove the bonds from 20 other starts, and found 44 paths, repeats included. The choices were of these sorts: at an NH₂ bonded to one Si, with that group's own hydrogen; at an NH₂ bonded to one Si, with the proton brought to an NH₂ bonded to one Si; at an NH₂ bonded to one Si, with the proton brought to an NH bonded to two Si; at an NH bonded to two Si, with that group's own hydrogen; at an NH bonded to two Si, with the proton brought to an NH₂ bonded to one Si; at an NH bonded to two Si, with the proton brought to an NH bonded to two Si. A second learned potential made 181 further searches for saddles and relaxed 200 poses of the adsorbed gas. The path that is given began as the second potential's proposal. 9 of the lowest paths were then tried in DFT. The record gives one that runs downhill from the gas if there is one, and otherwise the lowest, preferring those without side reactions. Each saddle has a negative curvature in DFT, and was followed down on both sides. A lower path, or another reaction altogether, may exist. Any barrier between the gas and the path's start wasn't searched for in DFT.", "zero_point_terms": "They are harmonic, from the vibrations of 16 atoms at and around the reacting bonds, with all the others held. Each is for r²SCAN+rVV10's own states, and needn't suit a method whose value is between others. DFT's are from central differences of 0.03 Å, which soften the turning of an X–H, so that a free H₂'s or HF's reads up to about 200i cm⁻¹. "}, "known_errors": ["This sort of step missed our check against measurements. Against 4 measured apparent activation energies, of silanes with silica's OH and of water with Al–CH₃, with zero-point terms added, r²SCAN+rVV10 was off by 0.27 eV on average (31% of their mean size), and too low in 2. On the same structures the error was 0.26 eV (30%) in HSE06-D3(BJ), 0.28 eV (33%) in rev-vdW-DF2, 0.48 eV (56%) in RPBE. Of 5 differences over 0.3 eV between those cases, r²SCAN+rVV10 had the right sign in 3, and was off by 0.45 eV (55%) on average. One reference was measured in supercritical CO₂, and one is our slope through two measured rates. No barrier of a metal precursor, or on a nitride, was checked. As a rough test of energies, one molecule's ligand exchanges in r²SCAN+rVV10 released this share of a whole cycle's measured heat, which includes the film's condensation: 72% for Al₂O₃. These checks, and any counts of repeated searches, are from calculations in our DFT code, another code. On our DFT code's structures for 81 cases, VASP's barriers and energies differed from that code's by a mean 0.016 eV in r²SCAN+rVV10 (1.4% of their mean size), by 0.009 eV or less in HSE06-D3(BJ) and RPBE (under 1%), and by 0.031 eV in rev-vdW-DF2 (3%). In the 38 quickest of 64 cases that were repeated whole, r²SCAN+rVV10's values differed by a median 0.013 eV (1%). But three of those searches ended with another path or site, and had values up to fourfold, or 1.5 eV, apart.", "In 97 random steps of this kind, searched with one potential, a second search with twice the tries found a path more than 0.1 eV lower, or one with no barrier, in 16, where barriers averaged 0.9 eV. Three slower ones hadn't ended, and neither search can find a mechanism that wasn't among its routes.", "In our DFT code, a finer k-mesh moved barriers and reaction energies by under 0.01 eV on average (under 1%), and by 0.17 eV at most.", "Energies are electronic ones, extrapolated to no smearing, with no zero-point, thermal or entropy terms and no spin–orbit coupling. They hold for this slab and coverage, and the slab's size wasn't varied for this case."], "doubts": ["Some of these results are doubtful; see the notes after them."], "reacting_bonds": {"site_and_mechanism": "at an NH₂ bonded to one Si, with the proton brought to an NH₂ bonded to one Si (as the search began, since a pair that it drew together doesn't meet on the path)", "bonds_to_form": ["Si106–N97"], "bonds_to_break": ["N97–H99", "Si106–Cl112"], "pairs_that_the_search_drew_together": ["H99–Cl112", "H99–N103"]}, "outcome": "One saddle was found on the path. The path's largest rise is from the adsorbed complex to the products apart.", "values": [{"quantity": "barrier", "definition": "The energy of the saddle less that of the adsorbed complex. The path itself starts 0.52 eV above the latter, and no barrier between those two was calculated.", "eV": null}, {"quantity": "saddle's energy from the gas", "definition": "The energy of the saddle less that of the reactants apart. It's negative where the saddle lies below the gas's level.", "eV": {"r²SCAN+rVV10": -0.57, "HSE06-D3(BJ)": -0.81, "rev-vdW-DF2": -0.55, "RPBE": 1.32}, "agreement": "The slab's 3 methods with dispersion agree on the sign, and span 0.26 eV, or 46% of r²SCAN+rVV10's value. RPBE, without dispersion, has the opposite sign to r²SCAN+rVV10.", "zero_point_term_to_add_eV": {"r²SCAN+rVV10": -0.01}}, {"quantity": "reverse barrier", "definition": "The energy of the saddle less that of the path's end.", "eV": {"r²SCAN+rVV10": 0.69, "HSE06-D3(BJ)": 0.73, "rev-vdW-DF2": 0.64, "RPBE": 0.81}, "agreement": "The slab's 3 methods with dispersion span 0.09 eV, or 13% of r²SCAN+rVV10's value.", "zero_point_term_to_add_eV": {"r²SCAN+rVV10": -0.09}}, {"quantity": "largest rise", "definition": "Each method's own largest rise from one state to a later one, between the reactants and the products, among the states that it calculated. In r²SCAN+rVV10 it's from the adsorbed complex to the products apart.", "eV": {"r²SCAN+rVV10": 1.04, "HSE06-D3(BJ)": 1.03, "rev-vdW-DF2": 1.02, "RPBE": 1.32}, "agreement": "The slab's 3 methods with dispersion span 0.02 eV, or 2% of r²SCAN+rVV10's value.", "zero_point_term_to_add_eV": {"r²SCAN+rVV10": -0.17}}, {"quantity": "adsorption energy", "definition": "The energy of the adsorbed complex less that of the reactants apart. It's negative where the gas binds. The value includes a change of the surface's own, in which N103–H104 parted. Places near the reacting sites were searched, and DFT also began from the lowest pose of a separate search over the whole face. In that state Si106–Cl112 is already 21% longer than in the gas, so the molecule is partly split, and a whole one may bind far less.", "eV": {"r²SCAN+rVV10": -1.4, "HSE06-D3(BJ)": -1.64, "rev-vdW-DF2": -1.37, "RPBE": 0.37}, "agreement": "The slab's 3 methods with dispersion agree on the sign, and span 0.27 eV, or 19% of r²SCAN+rVV10's value. RPBE, without dispersion, has the opposite sign to r²SCAN+rVV10.", "zero_point_term_to_add_eV": {"r²SCAN+rVV10": 0.05}}, {"quantity": "reaction energy", "definition": "The energy of the products apart less that of the reactants apart. It's negative where the step releases energy. The surface after was relaxed from this path's end, and may not be in its lowest form.", "eV": {"r²SCAN+rVV10": -0.36, "HSE06-D3(BJ)": -0.62, "rev-vdW-DF2": -0.35, "RPBE": 0.61}, "agreement": "The slab's 3 methods with dispersion agree on the sign, and span 0.27 eV, or 75% of r²SCAN+rVV10's value. RPBE, without dispersion, has the opposite sign to r²SCAN+rVV10.", "zero_point_term_to_add_eV": {"r²SCAN+rVV10": -0.12}}, {"quantity": "reaction energy to the lowest product found", "definition": "The same equation's energy, to the lowest product of a separate search over sites and conformers, which a learned potential proposed and DFT relaxed. No path to that product was calculated. This case's series take this value. Its route or site, before it relaxed: at an NH bonded to two Si, with that group's own hydrogen. In it N72 is bonded to Si106, Si69 and Si59; Si106 is bonded to N72, Cl112, Cl113 and Si108.", "eV": {"r²SCAN+rVV10": -0.67, "HSE06-D3(BJ)": -0.94, "rev-vdW-DF2": -0.65, "RPBE": 0.34}, "agreement": "The slab's 3 methods with dispersion agree on the sign, and span 0.29 eV, or 43% of r²SCAN+rVV10's value. RPBE, without dispersion, has the opposite sign to r²SCAN+rVV10."}, {"quantity": "reaction energy before anything leaves", "definition": "The energy of the path's end less that of the reactants apart. At the path's end the acid is a salt, with its proton on N103, 2.0 Å from the halide.", "eV": {"r²SCAN+rVV10": -1.26, "HSE06-D3(BJ)": -1.53, "rev-vdW-DF2": -1.19, "RPBE": 0.51}, "agreement": "The slab's 3 methods with dispersion agree on the sign, and span 0.34 eV, or 27% of r²SCAN+rVV10's value. RPBE, without dispersion, has the opposite sign to r²SCAN+rVV10.", "zero_point_term_to_add_eV": {"r²SCAN+rVV10": 0.07}}, {"quantity": "desorption energy of what leaves", "definition": "The energy of the products apart less that of the path's end. It includes the surface's relaxation afterwards, and no barrier to it was searched for. At the path's end the acid is a salt, with its proton on N103, 2.0 Å from the halide.", "eV": {"r²SCAN+rVV10": 0.9, "HSE06-D3(BJ)": 0.91, "rev-vdW-DF2": 0.84, "RPBE": 0.09}, "agreement": "The slab's 3 methods with dispersion agree on the sign, and span 0.07 eV, or 8% of r²SCAN+rVV10's value. RPBE, without dispersion, has the same sign as r²SCAN+rVV10.", "zero_point_term_to_add_eV": {"r²SCAN+rVV10": -0.19}}], "rate_constants": {"about": "log₁₀ of rates in s⁻¹ over one saddle at one site, by harmonic transition-state theory. Each takes its method's energies, and r²SCAN+rVV10's quantum vibrations of the atoms that the zero-point terms cover, with those under 50 cm⁻¹ raised to that. The spread is that of the methods with dispersion. It isn't the whole error, since tunnelling, other paths, anharmonic motion and the other atoms' entropy are left out. None is given where a barrier is too low for the theory, or from a molecule that the method binds by under 3kT. They haven't been checked against measurements, and aren't rates of growth or etching.", "tables": [{"of": "From the gas over the saddle. It's for a free site and an ideal gas at 1 Torr, and holds while adsorbed molecules mostly desorb again. None is given where they would mostly fill the site. The products lie above this saddle, so the whole step can be far slower.", "rates": [{"celsius": 300, "log10_per_second": {"r²SCAN+rVV10": 3.3, "HSE06-D3(BJ)": null, "rev-vdW-DF2": 3.1, "RPBE": -13.4}}, {"celsius": 400, "log10_per_second": {"r²SCAN+rVV10": 2.6, "HSE06-D3(BJ)": 4.3, "rev-vdW-DF2": 2.4, "RPBE": -11.6}, "spread_in_decades": 1.9}]}, {"of": "Backwards from the path's end over the saddle. The molecule can desorb instead, so this doesn't rank gases by how readily they react.", "rates": [{"celsius": 100, "log10_per_second": {"r²SCAN+rVV10": 3.8, "HSE06-D3(BJ)": 3.3, "rev-vdW-DF2": 4.4, "RPBE": null}, "spread_in_decades": 1.1}, {"celsius": 200, "log10_per_second": {"r²SCAN+rVV10": 5.5, "HSE06-D3(BJ)": 5.1, "rev-vdW-DF2": 6.0, "RPBE": null}, "spread_in_decades": 0.9}, {"celsius": 300, "log10_per_second": {"r²SCAN+rVV10": 6.6, "HSE06-D3(BJ)": 6.3, "rev-vdW-DF2": 7.0, "RPBE": null}, "spread_in_decades": 0.7}, {"celsius": 400, "log10_per_second": {"r²SCAN+rVV10": 7.4, "HSE06-D3(BJ)": 7.1, "rev-vdW-DF2": 7.8, "RPBE": null}, "spread_in_decades": 0.7}]}]}, "notes": ["HSE06-D3(BJ)'s exact exchange is on VASP's coarser grid (PRECFOCK = Fast). "], "states": {"about": "All of these are r²SCAN+rVV10's, unless a key names another method. An atom's number is its place in the cell, and a bonded neighbour is any atom within about 1.3 times the sum of the covalent radii, which at a saddle can be a mere contact. Energies count from the surface before the step, with any arriving gas far away. An imaginary wavenumber is from DFT's curvature along a direction that the optimiser's model gave, so its size is roughly a lower limit. Stiff vibrations are the harmonic ones above 1300 cm⁻¹, of the atoms around the reacting bonds alone. A slab's gap and edges are those of the whole thin slab at its k-points, surface states and underside included, so they aren't the material's own. Where a molecule has no bound empty level, its LUMO is a state of its box. The dipole is the whole cell's, and is positive where its positive end is on top. Bader's charges are left out where their basins were doubtful, and on a slab with covalent bonds between like atoms, where their signs can mislead. Hirshfeld's are on another scale, and are usually several times smaller. ", "in_order": [{"state": "the surface before the step", "is": "a minimum", "lengths_Å": {"N97–H99": 1.01, "H99–N103": 2.64}, "stiff_vibrations_per_cm": [1545, 1571, 3479, 3506, 3559, 3606], "bonded_neighbours_Å": {"N97": "H98 1.01, H99 1.01, Si63 1.72", "H99": "N97 1.01", "N103": "H105 1.01, H104 1.01, Si71 1.73"}, "hirshfeld_charges_e": {"N97": -0.32, "H99": 0.09, "N103": -0.29}, "gap_eV": {"r²SCAN+rVV10": 3.74, "HSE06-D3(BJ)": 4.34}, "band_edges_from_the_vacuum_eV": {"r²SCAN+rVV10": {"highest_filled": -4.52, "lowest_empty": -0.78}, "HSE06-D3(BJ)": {"highest_filled": -5.18, "lowest_empty": -0.83}}, "dipole_e_Å": 0.48}, {"state": "the arriving gas", "is": "a molecule of Si₂Cl₆", "lengths_Å": {"Si106–Cl112": 2.03}, "bonded_neighbours_Å": {"Si106": "Cl113 2.03, Cl111 2.03, Cl112 2.03, Si108 2.33", "Cl112": "Si106 2.03"}, "hirshfeld_charges_e": {"Si106": 0.26, "Cl112": -0.09}, "homo_lumo_gap_eV": {"r²SCAN+rVV10": 6.09, "HSE06-D3(BJ)": 6.83}}, {"state": "the adsorbed complex", "is": "a minimum off the path, the lowest that was found with the gas whole, which may lie at another site", "energy_eV": -1.4, "lengths_Å": {"Si106–Cl112": 2.45, "Si106–N103": 1.74, "Si106–Si71": 3.02}, "stiff_vibrations_per_cm": [1576, 2891, 3449, 3484, 3518], "bonded_neighbours_Å": {"Si71": "N103 1.71, N66 1.73, N58 1.81, N70 1.81", "N103": "H105 1.02, Si71 1.71, Si106 1.74", "Si106": "N103 1.74, Cl113 2.05, Cl111 2.21, Cl112 2.45, Si108 2.37", "Cl112": "Si106 2.45"}, "hirshfeld_charges_e": {"Si71": 0.47, "N103": -0.33, "Si106": 0.27, "Cl112": -0.24}, "gap_eV": {"r²SCAN+rVV10": 4.15, "HSE06-D3(BJ)": 5.07}, "dipole_e_Å": -0.95, "other_bonds_since_the_reactants": "N72–H104 and N103–Si106 formed, and N103–H104 parted"}, {"state": "the path's start", "is": "a minimum", "energy_eV": -0.88, "lengths_Å": {"Si106–N97": 1.87, "N97–H99": 1.03, "Si106–Cl112": 2.21, "H99–Cl112": 2.42, "H99–N103": 3.27}}, {"state": "the saddle", "is": "a saddle", "energy_eV": -0.57, "lengths_Å": {"Si106–N97": 1.82, "N97–H99": 1.28, "Si106–Cl112": 2.27, "H99–Cl112": 2.66, "H99–N103": 1.4}, "angles_deg": {"H99–N97–Si106": 98, "Cl112–Si106–N97": 86}, "imaginary_wavenumber_per_cm": 1019, "stiff_vibrations_per_cm": [1535, 1585, 1620, 3416, 3441, 3549], "bonded_neighbours_Å": {"N97": "H98 1.02, H99 1.28, Si106 1.82, Si63 1.83", "H99": "N97 1.28", "N103": "H105 1.01, H104 1.02, Si71 1.77", "Si106": "N97 1.82, Cl111 2.10, Cl113 2.22, Cl112 2.27, Si108 2.37", "Cl112": "Si106 2.27"}, "hirshfeld_charges_e": {"N97": -0.24, "H99": 0.07, "N103": -0.21, "Si106": 0.28, "Cl112": -0.22}, "gap_eV": {"r²SCAN+rVV10": 3.71, "HSE06-D3(BJ)": 4.67}, "dipole_e_Å": -0.49}, {"state": "the path's end", "is": "a minimum", "energy_eV": -1.26, "lengths_Å": {"Si106–N97": 1.7, "N97–H99": 3.0, "Si106–Cl112": 2.91, "H99–Cl112": 2.0, "H99–N103": 1.06}, "stiff_vibrations_per_cm": [1417, 1588, 1598, 2700, 3402, 3469, 3487], "bonded_neighbours_Å": {"N97": "H98 1.02, Si106 1.70, Si63 1.74", "H99": "N103 1.06", "N103": "H104 1.02, H105 1.02, H99 1.06, Si71 1.85", "Si106": "N97 1.70, Cl111 2.08, Cl113 2.11, Si108 2.34", "Cl112": "none"}, "hirshfeld_charges_e": {"N97": -0.33, "H99": 0.08, "N103": -0.13, "Si106": 0.3, "Cl112": -0.31}, "gap_eV": {"r²SCAN+rVV10": 4.0, "HSE06-D3(BJ)": 4.89}, "dipole_e_Å": -0.53}, {"state": "the surface after the step", "is": "a minimum", "lengths_Å": {"Si106–N97": 1.68}, "stiff_vibrations_per_cm": [1566, 3365, 3503, 3586], "bonded_neighbours_Å": {"N97": "H98 1.03, Si106 1.68, Si63 1.76", "N103": "H104 1.01, H105 1.01, Si71 1.72", "Si106": "N97 1.68, Cl111 2.05, Cl113 2.07, Si108 2.33"}, "hirshfeld_charges_e": {"N97": -0.32, "N103": -0.3, "Si106": 0.32}, "gap_eV": {"r²SCAN+rVV10": 3.49, "HSE06-D3(BJ)": 4.37}, "band_edges_from_the_vacuum_eV": {"r²SCAN+rVV10": {"highest_filled": -5.18, "lowest_empty": -1.69}, "HSE06-D3(BJ)": {"highest_filled": -5.84, "lowest_empty": -1.47}}, "dipole_e_Å": 0.04}, {"state": "the leaving gas", "is": "a molecule of HCl", "lengths_Å": {"H99–Cl112": 1.28}, "stiff_vibrations_per_cm": [2969], "bonded_neighbours_Å": {"H99": "Cl112 1.28", "Cl112": "H99 1.28"}, "hirshfeld_charges_e": {"H99": 0.11, "Cl112": -0.11}, "homo_lumo_gap_eV": {"r²SCAN+rVV10": 7.8, "HSE06-D3(BJ)": 8.31}}]}, "structures": {"about": "Positions in Å of the reacting groups and the atoms that hold them, with the vacuum along +z. The slab is periodic in its plane, so two bonded atoms may be printed a cell apart. The minima and saddles are r²SCAN+rVV10's.", "the path's start": "Si63 1.46 4.24 12.32; Si71 1.27 1.40 13.24; N97 1.36 5.16 13.99; H98 1.42 6.14 13.68; H99 0.40 5.04 14.32; N103 0.70 1.82 14.79; H104 1.39 1.92 15.53; H105 -0.07 1.25 15.13; Si106 2.41 5.07 15.54; Cl107 3.80 8.52 15.96; Si108 2.69 7.03 16.83; Cl109 0.91 7.95 17.31; Cl110 3.62 6.46 18.54; Cl111 3.34 3.30 16.14; Cl112 0.58 4.61 16.69; Cl113 4.20 5.59 14.32", "the saddle": "Si63 1.48 4.23 12.36; Si71 1.30 1.41 13.16; N97 1.30 4.61 14.14; H98 0.45 5.16 14.30; H99 1.00 3.43 14.51; N103 0.87 2.06 14.74; H104 1.58 1.88 15.46; H105 -0.03 1.79 15.11; Si106 2.39 5.03 15.54; Cl107 3.77 8.50 15.88; Si108 2.62 7.04 16.76; Cl109 0.86 7.99 17.22; Cl110 3.54 6.51 18.50; Cl111 3.40 3.36 16.31; Cl112 0.58 4.63 16.85; Cl113 4.14 5.55 14.27", "the path's end": "Si63 1.44 4.28 12.40; Si71 1.29 1.38 13.13; N97 1.37 4.93 14.01; H98 0.43 5.10 14.34; H99 0.48 2.41 15.35; N103 0.77 1.49 14.90; H104 1.54 1.14 15.46; H105 -0.01 0.83 15.02; Si106 2.45 4.96 15.31; Cl107 3.19 8.13 16.79; Si108 1.94 6.49 17.01; Cl109 0.06 7.30 16.87; Cl110 2.26 5.74 18.87; Cl111 3.25 3.18 16.04; Cl112 0.04 3.93 16.57; Cl113 4.23 5.72 14.47"}, "notes_on_the_results": {"doubts": ["The path's start lies 0.52 eV above the adsorbed complex. No path up to it was converged, so a higher saddle may lie there. Or a much easier way may start from that complex.", "By the adsorbed complex, N103–H104 parted too. The equation doesn't show that, and the energies include it."]}, "run_times": ["search for the step's paths with the learned potential PET-MAD and D3(BJ) (113 atoms): 6,554 s on 16 vCPUs (Intel Xeon).", "first guesses at the step's saddles with the learned potential PET-MAD and D3(BJ) (113 atoms): 628 s on 16 vCPUs (AMD EPYC).", "searches for saddles and their ends with a learned potential, and not DFT, 3 runs (113 atoms): 33 to 304 s each on one shared H100.", "turning groups about their bonds, with no energies: 4 s on 4 vCPUs (AMD EPYC).", "relaxations with a learned potential, and not DFT, 2 runs (111 to 113 atoms): 30 to 39 s each on one shared H100.", "checks of the proposed structures with the learned potential PET-MAD and D3(BJ), 2 runs (113 atoms): 33 to 1,239 s each on 8 vCPUs (AMD EPYC, Intel Xeon).", "r²SCAN+rVV10 relaxation in VASP, with the learned potential PET-MAD choosing the steps, 11 runs (105 to 113 atoms): 209 to 1,183 s each on 32 vCPUs (AMD EPYC, Intel Xeon).", "r²SCAN+rVV10 single point in VASP, after a rough start in RPBE, 14 runs (105 to 113 atoms): 157 to 318 s each on 32 vCPUs (AMD EPYC, Intel Xeon).", "r²SCAN+rVV10 relaxation of a molecule in VASP, with the learned potential PET-MAD choosing the steps, 2 runs (2 to 8 atoms): 63 to 668 s each on 8 vCPUs (AMD EPYC, Intel Xeon).", "r²SCAN+rVV10 single point of a molecule in VASP, after a rough start in RPBE, 2 runs (2 to 8 atoms): 77 to 175 s each on 8 vCPUs (AMD EPYC, Intel Xeon).", "r²SCAN+rVV10 search for saddles and their ends in VASP, with the learned potential PET-MAD choosing the steps, 2 runs (113 atoms): 7,908 to 19,201 s each on 32 vCPUs (Intel Xeon).", "search for the lowest product with the learned potential PET-MAD and D3(BJ) (113 atoms): 466 s on 16 vCPUs (AMD EPYC).", "rev-vdW-DF2 single point in VASP, after a rough start in RPBE, 6 runs (105 to 113 atoms): 119 to 280 s each on 16 vCPUs (AMD EPYC, Intel Xeon).", "RPBE single point in VASP, after a rough start in RPBE, 6 runs (105 to 113 atoms): 105 to 256 s each on 16 vCPUs (AMD EPYC, Intel Xeon).", "HSE06-D3(BJ) single point in VASP, after a rough start in RPBE, 6 runs (105 to 113 atoms): 159 to 345 s each on 32 vCPUs (AMD EPYC, Intel Xeon).", "rev-vdW-DF2 single point of a molecule in VASP, after a rough start in RPBE, 2 runs (2 to 8 atoms): 35 to 82 s each on 8 vCPUs (AMD EPYC, Intel Xeon).", "RPBE single point of a molecule in VASP, after a rough start in RPBE, 2 runs (2 to 8 atoms): 18 to 45 s each on 8 vCPUs (AMD EPYC, Intel Xeon).", "HSE06-D3(BJ) single point of a molecule in VASP, after a rough start in RPBE, 2 runs (2 to 8 atoms): 26 to 70 s each on 8 vCPUs (AMD EPYC, Intel Xeon).", "r²SCAN+rVV10 force constants by finite differences in VASP, 5 runs (105 to 113 atoms): 2,063 to 7,093 s each on 32 vCPUs (AMD EPYC, Intel Xeon).", "r²SCAN+rVV10 force constants by finite differences in VASP, 2 runs (2 to 8 atoms): 267 to 2,089 s each on 8 vCPUs (AMD EPYC, Intel Xeon)."]}